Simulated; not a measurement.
{"property": "binding energies and charge levels of a defect pair", "host": "zinc-blende GaAs", "formula": "GaAs", "space_group": "F-43m", "defect": "In on a site of Ga next to Se on a site of As", "symbol": "In_Ga–Se_As", "method": "The defects' values and the gaps are calculated by DFT, and not measured. The main ones are the hybrid HSE06's, with r²SCAN's beside them where those were obtained. The program is the DFT code, a plane-wave PAW code, at 420 eV, with one mean-value k-point in each supercell. In every functional the cell is held at r²SCAN's lattice, and the host's sites and the distances between them are r²SCAN's. At each charge r²SCAN relaxed many starts in the small cell (sites, bonds made or broken, spins and random moves), and the best of those in the main cell. HSE06 then relaxed the best few at the charges that might be stable, with further starts where a carrier might settle on one atom. In the main cell the lowest states' energies add r²SCAN's change from that k-point to a 2×2×2 mesh. Charged cells have Kumagai and Oba's correction (Phys. Rev. B 89, 195205), by our own code, with the static permittivity. Band edges are the perfect crystal's in the same functional, a hybrid's from a coarse mesh plus r²SCAN's change to a fine one, and they aren't shifted to the measured gap. As a check of the size, r²SCAN's lowest structures were relaxed again in the large cell. There is no spin–orbit coupling, dispersion term or vibrational energy. Each run's spin is collinear and fixed. Open shells with no net spin were tried only on dangling bonds in a covalent crystal, or where some moments had turned over by themselves. Holes on separate anions were mostly tried only with parallel spins, so their net spin is undecided.", "known_error": "Against 60 measured levels of pairs, most of them in Si and none a deep one in an oxide, this method's HSE06 missed by 0.09 eV on average and by at most 0.42, so close levels or spins may be in the wrong order, and 14 of the 60 came out metastable or at or beyond a band's edge. Against 18 measured binding energies HSE06 missed by 0.21 eV on average and by at most 0.74, nearly always binding too strongly. Other functionals' values weren't checked against measurements. Levels in wide-gap oxides and nitrides are probably less sure, since they move with the share of exact exchange. The large cell moved about 95% of r²SCAN's levels and bindings by 0.09 eV or less, though it tends to move a layered host's further. Searching 61 defects again, with three times the random moves, found a lower state in HSE06 for 5 of them, by 0.2 to 0.5 eV, and at 7 of 183 stable charges.", "definitions": "The two parts are nearest neighbours of their kinds of site, and an interstitial lies beside its partner or on an atom beside it. A binding energy is the separate parts' energy less the pair's, so it's positive where they attract. At a fixed charge the parts share it in the cheapest way that their counted states allow, which may leave a hole (h⁺) or an electron (e⁻) to the crystal. At a given Fermi level each has its own stable charge, and electrons come and go at that level. A neutral defect is the lowest of its neutral state and its charged ones with their carriers given to the crystal, at the band's edge or self-trapped. Each charge has the lowest sites, shape and spin that were found for it, so a level may join states on unlike sites. Levels are thermodynamic. Stable charges, structures and unlabelled values are HSE06's. A level at or just beyond an edge is of a localised state, and may lie inside the real gap, above all where HSE06's is too narrow. Another functional's values are for the same charges, from its own valence band, and may lie outside its own gap. They're left out where no such state was obtained in it, or its lowest isn't counted. A state isn't counted if a carrier has over 30% of its weight spread on the far half of the atoms, so shallow, hydrogen-like levels are missing, and such a donor or acceptor shows as charged across the gap. Nor is one in which the host breaks down at an extreme charge, by joining its anions with more holes than the parts bring or by further atoms leaving their sites, though most that have a milder charge's shape do count, as do most pairs with v_O at +2. Such states weren't searched in full. A state's energy is its cell's less the perfect cell's, with its electrons exchanged at the valence band's top and no reservoir for its atoms. Its nearest atoms are in Å from its middle. An atom's moment is the spin in its share of the cell, which can be a neighbour's dangling bond's. A small v is a vacancy.", "notes_with_values_in_HSE06_unless_they_name_another_method": [], "band_gap_eV": {"HSE06": 1.35, "r2SCAN": 0.96}, "binding_energies": {"at_fixed_charge": [{"reaction": "In_Ga(0) + Se_As(+1) → In_Ga–Se_As(+1)", "binding_eV": {"HSE06": 0.09, "r2SCAN": 0.09, "r2SCAN_in_the_large_cell": 0.09}}], "by_fermi_level_in_HSE06": [{"fermi_level": "the valence band's top", "reaction": "In_Ga(0) + Se_As(+1) → In_Ga–Se_As(+1)", "binding_eV": {"HSE06": 0.09}}, {"fermi_level": "mid-gap", "reaction": "In_Ga(0) + Se_As(+1) → In_Ga–Se_As(+1)", "binding_eV": {"HSE06": 0.09}}, {"fermi_level": "the conduction band's bottom", "reaction": "In_Ga(0) + Se_As(+1) → In_Ga–Se_As(+1)", "binding_eV": {"HSE06": 0.09}}], "between_neutral_defects_in_HSE06": {"binding_eV": {"HSE06": 0.09}, "with_their_carriers_in_the_crystal": ["In_Ga–Se_As(+1)", "Se_As(+1)"]}, "further_apart_in_r2SCAN": {"charge": 1, "about": "Some pairings beyond nearest neighbours, on the nearest pair's kinds of site, each relaxed once at its spin, with no search. A negative energy means that it's bound more strongly.", "pairings": [{"sites_apart_Å": 4.7, "energy_above_the_nearest_pair_eV": {"r2SCAN": 0.1}}]}}, "stable_charges_in_HSE06": [1], "charge_transition_levels": [], "parts_alone": {"In_Ga": {"stable_charges_in_HSE06": [0], "charge_transition_levels": []}, "Se_As": {"stable_charges_in_HSE06": [1], "charge_transition_levels": []}}, "states": [{"method": "HSE06, with r²SCAN's change to the finer mesh in its energy", "charge": 1, "stable_for_fermi_levels_eV": [0.0, 1.35], "net_spin_μB": 0, "structure": "One In lies on a 4-fold site of Ga, with 3 As at 2.57 Å and 1 Se at 2.69 Å. One Se lies on a 4-fold site of As, with 3 Ga at 2.54 to 2.55 Å and 1 In at 2.69 Å. Those two atoms are 2.69 Å apart.", "energy_eV": {"HSE06": -2432.042}, "of_which_Kumagai_Oba_correction_eV": 0.112, "nearest_atoms": ["In -0.78 0.78 0.77", "Se 0.78 -0.78 -0.77", "Ga 2.20 -2.20 0.78", "Ga 2.20 0.78 -2.20", "Ga -0.78 -2.20 -2.20", "As 0.80 2.21 2.22", "As -2.21 -0.80 2.22", "As -2.22 2.22 -0.80"]}], "search": {"charges_tried": [-1, 0, 1, 2, 3], "r2SCAN_relaxations_in_the_small_cell": 182, "r2SCAN_relaxations_in_the_main_cell": 11, "HSE06_relaxations": 1}, "host_crystal": {"lattice": "relaxed in r²SCAN", "primitive_cell_Å": ["2.8335 -2.8335 0.0000", "-2.8335 0.0000 -2.8333", "2.8335 2.8335 0.0000"], "atoms_Å": ["Ga 0.0000 0.0000 0.0000", "As 1.4167 -1.4167 -1.4167"], "static_permittivity_in_r2SCAN_xx_yy_zz": [13.6, 13.6, 13.6], "supercells": {"small": {"atoms": 64, "nearest_image_Å": 11.3}, "main": {"atoms": 216, "nearest_image_Å": 17.0, "matrix": [[3, 6, 3], [3, 0, 3], [3, 0, -3]], "k_point": [0.23, -0.23, -0.25]}, "large": {"atoms": 440, "nearest_image_Å": 23.7}}}, "run_times": ["search of many r²SCAN relaxations, four at a time, in the small cell, 8 runs (64 atoms): 874 to 1,931 s each on 16 vCPUs (AMD EPYC).", "r²SCAN relaxation, in the main cell: 72 s on 32 vCPUs (AMD EPYC).", "r²SCAN relaxation, in the main cell, 12 runs: 7 to 19 s each on one H100.", "HSE06 band edges, in the primitive cell (2 atoms): 15 s on 32 vCPUs (AMD EPYC).", "r²SCAN band edges, in the primitive cell, 2 runs (2 atoms): 6 to 25 s each on 32 vCPUs (AMD EPYC).", "HSE06 relaxation, in the main cell, 2 runs: 16 to 20 s each on one H100.", "r²SCAN single point, in the main cell on 2×2×2 k-points: 273 s on 32 vCPUs (AMD EPYC).", "r²SCAN single point, in the main cell on 2×2×2 k-points, 6 runs: 11 to 12 s each on one H100.", "r²SCAN single point, in the main cell: 5 s on one H100.", "r²SCAN relaxation, in the large cell, 2 runs: 14 to 18 s each on one H100."]}